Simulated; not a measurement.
{"formula": "Sr4PbPt4O11", "space_group": "P-1", "property": "band gap", "method": {"name": "HSE06, without phonons or spin–orbit coupling, but for the values that name the coupling", "program": "dft", "known_error": "We have no test on such crystals, and in our tests on nine compounds of Pd, Pt or Ir without moments, none an oxide, fluoride or chloride, HSE06 missed the measured gap by 0.3 eV on average, either way."}, "notes": ["HSE06's band edges were sought on its k-mesh, at points where the ground state's bands lie at or near their edges, and where its own levels pointed to a narrower gap. So a place that symmetry doesn't fix is usually taken from those bands, and is only rough.", "The change that spin–orbit coupling makes to the gap is from HSE06 made self-consistent with it.", "Coordinates of k are in the reciprocal axes of the conventional cell."], "caution": "The crystal's structure or ground state is in some doubt; see the notes after the results.", "values": {"band_gap_eV": 1.8, "gap_type": "indirect, but nearly direct", "valence_top_at": "near k = (0.2, 0.5, 0.2)", "conduction_bottom_at": "Γ", "least_direct_gap_eV": 1.81, "least_direct_gap_at": "Γ", "band_gap_with_spin_orbit_eV": 1.69, "gap_type_with_spin_orbit": "direct, or nearly so", "least_direct_gap_with_spin_orbit_eV": 1.69}, "structure": {"cell": {"a": 5.691, "b": 9.992, "c": 10.098, "alpha": 89.53, "beta": 89.72, "gamma": 89.87}, "sites": [["Sr", "2i", 0.2494, 0.0338, 0.1268], ["Sr", "2i", 0.2504, 0.3753, 0.0473], ["Sr", "2i", 0.2512, 0.1151, 0.4835], ["Sr", "2i", 0.2511, 0.4659, 0.3944], ["Pb", "2i", 0.2161, 0.7548, 0.7285], ["Pt", "2i", 0.2486, 0.7932, 0.3539], ["Pt", "2i", 0.2499, 0.7022, 0.1071], ["Pt", "2i", 0.251, 0.128, 0.8163], ["Pt", "2i", 0.2505, 0.3766, 0.7228], ["O", "2i", 0, 0.9312, 0.3098], ["O", "2i", 0.001, 0.167, 0.9551], ["O", "2i", 0.0055, 0.5614, 0.1495], ["O", "2i", 0.0122, 0.3298, 0.5854], ["O", "2i", 0.1748, 0.2478, 0.2649], ["O", "2i", 0.2465, 0.8668, 0.5356], ["O", "2i", 0.2513, 0.5548, 0.6338], ["O", "2i", 0.488, 0.3281, 0.584], ["O", "2i", 0.4917, 0.5602, 0.1523], ["O", "2i", 0.4952, 0.9325, 0.31], ["O", "2i", 0.4971, 0.168, 0.9556]], "relaxed_in": "r²SCAN", "starting_structure": "a calculated one from the Materials Project"}, "ground_state": {"method": "r²SCAN", "program": "dft", "energy_above_hull_meV_per_atom": 0, "band_gap_eV": 0.76, "band_gap_with_spin_orbit_eV": 0.68, "magnetic_order": "none"}, "notes_on_the_results": {"notes": ["The coupling changes the ground state's gap by at most a third, and on average narrows its direct gaps by under a third of the least one, so the bands are taken not to be inverted by it.", "The remaining notes are on the crystal's structure and ground state.", "The ground state's band edges weren't searched for again with spin–orbit coupling, so its gap with that may be too wide."]}, "run_times": {"this_property": ["HSE06 single point with band energies, 2 runs (40 atoms): 42 s (16 k-points, bands at 6 k-points) and 49 s (20 k-points, bands at 8 k-points) on 32 vCPUs (AMD EPYC).", "HSE06 single point with band energies (40 atoms, 8 k-points, bands at 6 k-points): 66 s on 16 vCPUs (AMD EPYC).", "HSE06+SOC single point with band energies (40 atoms, 16 k-points, bands at 1 k-point): 11 min on 32 vCPUs (Intel Xeon).", "Together these used 7.0 vCPU-hours."]}}